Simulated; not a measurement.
{"formula": "NaNbS2", "space_group": "P6_3/mmc", "property": "refractive index and optical absorption", "method": {"name": "r²SCAN by independent particles, moved to HSE06's gap, without excitons, local fields, phonons or spin–orbit coupling", "program": "dft", "known_error": "In our tests on 54 crystals with direct gaps over 1.2 eV, it missed the refractive index measured below the gap by 3% on average, while Abbe numbers were about a quarter too high, and absorption near the edge was often only half the measured."}, "notes": ["The onsets share the error of HSE06's gap. In our tests on 150 semiconductors to which it gave 1 to 4 eV, HSE06 missed the measured gap by 0.3 eV on average, and was up to about 1 eV too narrow in ionic ones."], "values": {"refractive_index_at_long_wavelengths": 3.21, "electronic_permittivity": 10.5, "refractive_index_at_589_nm": 4.51, "refractive_index_at_589_nm_by_polarisation": {"across c": 5.18, "along c": 3.17}, "birefringence_at_long_wavelengths": 0.858, "birefringence_at_589_nm": 2.014, "abbe_number": null, "onset_of_direct_absorption_at_1_per_μm_eV": 1.77, "onset_above_band_gap_eV": 0.65, "onset_of_direct_absorption_at_10_per_μm_eV": 1.81, "direct_absorption_at_589_nm_per_μm": 21, "efficiency_of_an_ideal_solar_cell_0.5_μm_thick_by_direct_absorption_percent": 15.2}, "structure": {"cell": {"a": 3.416, "c": 14.148}, "sites": [["Na", "2a", 0, 0, 0], ["Nb", "2b", 0, 0, 0.25], ["S", "4f", "1/3", "2/3", 0.1402]], "relaxed_in": "r²SCAN", "starting_structure": "a measured one from the Crystallography Open Database"}, "ground_state": {"method": "r²SCAN", "program": "dft", "energy_above_hull_meV_per_atom": 0, "magnetic_order": "none"}, "notes_on_the_results": {"notes": ["Every transition is moved up by 0.24 eV, which makes the least direct gap 1.77 eV, as in HSE06. The band gap in HSE06 is 1.12 eV, and without phonons nothing is absorbed between the two.", "The transition across r²SCAN's least direct gap, at H, is allowed: its Kane energy 2|p|²/m is 3.14 eV, as a mean over polarisations (4.7 across c and 0.00 along c). Several states lie at each end, and the Kane energy is summed over those at one end.", "Some polarisation reaches 1 per μm at 1.77 eV, and at 2.09 eV all of them do, a spread of 0.32 eV. By axis, it is first reached at 1.77 eV across c and 2.09 eV along c.", "Up to 9 eV, the mean ε₂, smoothed, has 5 peaks, of which the lowest in energy and the most prominent are 14 at 2.3 eV, 11 at 5.2 eV, 11 at 6.0 eV and 6.3 at 8.3 eV.", "Light of 589 nm lies above the direct gap, so the index there is the real part of a complex one, which we haven't tested and which can change fast with the wavelength. The mean index doesn't rise from 656 nm to 486, where it is 4.15 and 3.44, so it has no Abbe number.", "The mean indices, the absorption, its onsets and the efficiency are from n and k averaged over the three principal polarisations, whose permittivities are the eigenvalues of the complex tensor. The electronic permittivity is the mean of those eigenvalues in the static limit, and so needn't be the mean index squared. At 589 nm the three polarisations have indices of 3.17, 5.18 and 5.18, and coefficients 4πk/λ of 1.5, 30 and 30 per μm. Where the polarisations differ much, a real film or powder can be far from their mean, depending on its grains' size and orientation.", "Sunlight (AM1.5G) offers 43.7 mA/cm² above the band gap of 1.12 eV, of which a film 500 nm thick on a mirror, with no reflection at its front, absorbs 20.4 by direct transitions. With only the radiative loss of a perfect absorber with that gap, a film's efficiency would be 15.2%. With so indirect a gap a real film also absorbs with a phonon's help, as silicon does, and could be far more efficient.", "The remaining notes are on the crystal's structure and ground state.", "At its size, the gap in r²SCAN is typically 20 to 40% too narrow, by our tests, and can be under half the real one."]}, "run_times": {"this_property": ["HSE06 single point with band energies (8 atoms, 128 k-points, bands at 4 k-points): 16 s on 16 vCPUs (AMD EPYC).", "HSE06 single point (8 atoms, 128 k-points): 17 s on 16 vCPUs (AMD EPYC).", "r²SCAN single point with independent-particle optics, 2 runs (8 atoms, 300 k-points): 8 s (1 k-point for the optics, 23 empty bands) and 3.1 min (39 empty bands) on 4 vCPUs (AMD EPYC).", "Together these used 22 vCPU-minutes."]}}